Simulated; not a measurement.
{"formula": "CaCuGe3", "space_group": "C2/m", "property": "electric field gradients and quadrupole couplings", "method": {"name": "r²SCAN", "program": "dft", "known_error": "In our tests on 74 crystals, 83 quadrupole couplings of various elements lay typically 10% from the measured ones, and within 25% four times in five, though small ones can be far off."}, "notes": ["The gradients are for atoms at rest. Vzz is the tensor's principal value of largest size. A coupling is the size of eQVzz/h, for the isotope's tabulated quadrupole moment Q (Stone, IAEA, INDC(NDS)-0833, 2021). A site's number counts its element's sites in the structure's order."], "caution": "Some of these results are doubtful; see the notes after them.", "structure": {"cell": {"a": 21.944, "b": 4.202, "c": 4.165, "beta": 90.14}, "sites": [["Ca", "4i", 0.0819, 0, 0.2532], ["Cu", "4i", 0.3618, 0, 0.2728], ["Ge", "4i", 0.1947, 0, 0.8047], ["Ge", "4i", 0.3065, 0, 0.7608], ["Ge", "4i", 0.4689, 0, 0.2499]], "relaxed_in": "r²SCAN", "starting_structure": "a calculated one from the Alexandria database"}, "values": {"sites": {"Ca": {"Vzz_1e21_V_per_m2": -0.55, "asymmetry": 0.38, "isotope": "43Ca", "quadrupole_coupling_size_MHz": 0.539, "highest_NQR_line_MHz": 0.114}, "Cu": {"Vzz_1e21_V_per_m2": -2.62, "asymmetry": 0.2, "Vzz_axis": "towards a neighbouring Ge", "isotope": "63Cu", "quadrupole_coupling_size_MHz": 13.9, "highest_NQR_line_MHz": 7.02}, "Ge1": {"Vzz_1e21_V_per_m2": -6.11, "asymmetry": 0.6, "isotope": "73Ge", "quadrupole_coupling_size_MHz": 28.9, "highest_NQR_line_MHz": 4.68}, "Ge2": {"Vzz_1e21_V_per_m2": -8.53, "asymmetry": 0.84, "isotope": "73Ge", "quadrupole_coupling_size_MHz": 40.4, "highest_NQR_line_MHz": 6.33}, "Ge3": {"Vzz_1e21_V_per_m2": 9.03, "asymmetry": 0.11, "isotope": "73Ge", "quadrupole_coupling_size_MHz": 42.8, "highest_NQR_line_MHz": 7.13}}}, "ground_state": {"method": "r²SCAN", "program": "dft", "energy_above_hull_meV_per_atom": 64, "magnetic_order": "none"}, "notes_on_the_results": {"notes": ["By Löwdin's projections, Cu's d orbitals hold 9.69 electrons, and dxy + dx²−y² − (dxz + dyz)/2 − dz² is −0.02, with z along the axis of Vzz. These counts move charge from anions to cations, so they compare only between sites with like neighbours, and to about 0.03 electron. A positive imbalance makes Vzz more positive, but uneven p orbitals, which aren't counted, often outweigh it.", "At Ca, Ge1, Ge2 and Ge3, a coarser mesh of k-points may change the gradient by up to a quarter, or by 0.04 × 10²¹ V/m² where it is small.", "Where the asymmetry is near 1, Vzz's sign and axis say little."]}, "run_times": {"this_property": ["r²SCAN single point with electric field gradients, 2 runs (10 atoms): 12 s (990 k-points) and 92 s (2,080 k-points) on 16 vCPUs.", "r²SCAN single point (10 atoms, 480 k-points): 17 s on 16 vCPUs (Intel Xeon).", "Together these used 32 vCPU-minutes."]}}